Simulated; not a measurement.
{"formula": "ScHfAl", "space_group": "P6_3/mmc", "property": "plasma frequency and Fermi velocity", "method": {"name": "r²SCAN", "program": "The DFT code and BoltzTraP2 26.3.1", "known_error": "In our tests on 28 metals, its plasma frequencies missed the measured ones by 13% in the median and were mostly too high, most of all in the magnets Fe and FeSn, at 1.7 and 2.6 times the measured."}, "notes": ["BoltzTraP2 interpolated the bands from 378 irreducible k-points. The sums over the Fermi surface are at 300 K, without spin–orbit coupling, averaged over magnetic domains. The plasma frequency is Drude's, unscreened. All electrons are taken to have one mean free path λ, which isn't calculated. Correlations that make electrons heavier are left out.", "These are the figures of the magnetic order that is given, and can change much with that order."], "caution": "The crystal's structure or ground state is in some doubt; see the notes after the results.", "values": {"plasma_frequency_eV": 2.51, "rms_fermi_velocity_1e5_m_per_s": 2.31, "resistivity_times_mean_free_path_1e-16_ohm_m2": 19.5, "lowest_plasma_frequency_eV": 2.3, "highest_plasma_frequency_eV": 2.88, "resistivity_times_mean_free_path_along_best_axis_1e-16_ohm_m2": 15.3, "resistivity_times_mean_free_path_along_worst_axis_1e-16_ohm_m2": 22.6}, "structure": {"cell": {"a": 4.84, "c": 6.024}, "sites": [["Sc", "2c", "1/3", "2/3", 0.25], ["Hf", "2a", 0, 0, 0], ["Al", "2d", "1/3", "2/3", 0.75]], "relaxed_in": "r²SCAN", "starting_structure": "a calculated one from the Alexandria database"}, "ground_state": {"method": "r²SCAN", "program": "dft", "energy_above_hull_meV_per_atom": 60, "magnetic_order": "antiferromagnetic"}, "notes_on_the_results": {"notes": ["The plasma frequency is 2.30 eV in the ab plane and 2.88 along c, with a root mean square of 2.51. On their own k-mesh, these sums have 0.92 states per eV and atom at the Fermi level.", "The resistivity times λ is 22.6 × 10⁻¹⁶ Ω m² in the ab plane and 15.3 along c, with a harmonic mean of 19.5.", "The remaining notes are on the crystal's structure and ground state.", "Only some starts reach its moments, and DFT often gives such a metal moments that the real one lacks, so this one's may not be real."]}, "run_times": {"this_property": ["r²SCAN single point with band energies, 5 runs (12 atoms, 400 k-points, spin-polarised): from 28 s (bands at 60 k-points) to 69 s (bands at 320 k-points) on 16 vCPUs, summing to 4.2 min.", "BoltzTraP2, band interpolation and Boltzmann transport, 3 runs (12 atoms, 16 bands): from 4 s (60 irreducible k-points) to 5 s (378 irreducible k-points) on 4 vCPUs (Intel Xeon), summing to 14 s.", "Together these used 69 vCPU-minutes."]}}